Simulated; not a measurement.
{"formula": "CdCN2", "space_group": "R-3m", "property": "large polarons", "method": {"name": "r²SCAN, by Fröhlich's model and Feynman's solution of it, from the band masses, the Born charges and the vibrations at Γ", "program": "dft", "known_error": "In our tests on six simple semiconductors and halides, the electrons' coupling lay within 20% of the value that follows from measurements in five (listed by Devreese, arXiv:cond-mat/0004497) and was half of it in CuCl (whose measured phonon we took from memory), and holes, edges of d or f bands and compounds of Pb, Bi or Po weren't tested."}, "notes": ["Masses are in electron masses, at the polar phonons' energy from each band edge, and α is the Fröhlich coupling. The model leaves out short-range forces, which can trap a carrier whatever its α.", "Here k is in the reciprocal vectors of the cell that is given.", "The remaining notes are on the crystal's structure and ground state.", "The gap in r²SCAN is typically 20 to 30% too narrow, by our tests."], "structure": {"cell": {"a": 3.547, "c": 14.548}, "sites": [["Cd", "3a", 0, 0, 0], ["C", "3b", 0, 0, 0.5], ["N", "6c", 0, 0, 0.4156]], "relaxed_in": "r²SCAN", "starting_structure": "a measured one from the Crystallography Open Database"}, "values": {"electron_frohlich_coupling": 2.21, "electron_polaron_binding_meV": 111, "electron_polaron_mass_m_e": 1.0, "hole_frohlich_coupling": null, "hole_polaron_binding_meV": null, "hole_polaron_mass_m_e": null, "mean_longitudinal_polar_phonon_meV": 49}, "ground_state": {"method": "r²SCAN", "program": "dft", "energy_above_hull_meV_per_atom": 0, "magnetic_order": "none"}, "notes_on_the_results": {"notes": ["ε∞ is 4.14 and ε₀ is 11.1, and 1/ε∞ − 1/ε₀, as a mean over directions, is 0.155. The longitudinal polar modes that screen most lie between 38 and 82 meV.", "Electrons, at Γ: the conductivity mass is 0.67, and α uses ⟨√m⟩² = 0.67. Summed over the polar modes, α is 2.21, and with a mean phonon of 49 meV the length √(ħ/2mω) is 10.8 Å. The polaron is bound by 111 meV, and its mass is 1.0. Another valley, 0.07 eV further from the gap, is left out.", "Holes, at the zone-boundary point k = (0, 0.5, 1): the conductivity mass is 0.74, and α uses ⟨√m⟩² = 1.0. Summed over the polar modes, α is 2.87, and with a mean phonon of 47 meV the length √(ħ/2mω) is 9.0 Å. The polaron is bound by 139 meV, and its mass is 1.8. With the band's anisotropy, the coupling is taken to add to the polaron's mass as α = 3.88 would in a round band. By direction and band, the masses run from about 0.37 to 13 or more, so one mass stands for them only roughly. None of these numbers for the holes counts as a value, since in r²SCAN another valley, or a flat stretch of the band, lies within 0.05 eV of their edge, and the model leaves that out."]}, "run_times": {"this_property": ["r²SCAN DFPT Γ-point phonons, permittivity and Born charges with their ground state (4 atoms, 320 k-points): 54 s on 4 vCPUs (AMD EPYC).", "r²SCAN single point with band energies, 7 runs (4 atoms, 196 k-points): from 2 s (bands at 56 k-points) to 3 s (bands at 98 k-points) on 4 vCPUs (AMD EPYC), summing to 15 s.", "Together these used 4.6 vCPU-minutes."]}}